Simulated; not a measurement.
{"material": "an amorphous solid of 15.0% Ga, 25.0% Ge, 60.0% Se by atoms", "nominal_atomic_percent": {"Ga": 15.0, "Ge": 25.0, "Se": 60.0}, "how_its_cells_were_made": "A learned potential (a NEP) cooled 6 melts of about 100 atoms (starting temperature 1200 K) at 0.7 K/ps, under 0.3 GPa, and another, PET-MAD, annealed them. VASP, in r²SCAN+rVV10 without spin, then relaxed each glass's atoms and volume at 0 K. The melts were cooled under a load, which was chosen to bring six trial glasses near their measured densities. So fast a quench leaves more disorder than a real glass has, and the composition may really crystallise or unmix.", "cells": 6, "density": {"method": "The volume that VASP's r²SCAN+rVV10 gave after the learned potential's quench.", "known_error": "It was about 4% under the measured density in 32 chalcogenide glasses and films.", "g_per_cm3": 4.57}, "thermal_conductivity": {"method": "Calculated by the harmonic theory of Allen and Feldman, in r²SCAN+rVV10 without spin, by our plane-wave PAW DFT code. That relaxed each cell's atoms again at its volume, to 0.003 eV/Å, and found its force constants by perturbation theory, at 420 eV and Γ. They were interpolated to 4×4×4 wavevectors, with the long-ranged forces of the Born charges. A mode's diffusivity sums its couplings to the others by the heat flux, and we gave that sum's delta function a Gaussian's standard deviation of 0.42 to 0.46 meV, which is four spacings of the lower half of the modes. The modes have Bose–Einstein statistics, and the structure is frozen at every temperature. Anharmonicity, the long free paths of sound waves, any electrons' heat and a film's interfaces are left out.", "known_error": "It usually reads low, and it failed its check on changes. For about 35 chalcogenide glasses and films at room temperature, it gave a median of about 0.75 of the measured value, and 0.6 to 1.15 for eight in ten. Most bulk selenides read about 0.7, as did Ge₂Sb₂Te₅, the best-measured film, while one laboratory's films and two Te-rich glasses mostly read high. It followed the changes among bulk Ge–Ga–Se glasses, but among like tellurides it did worse than assuming none. Other temperatures are unchecked, and many such glasses soften or crystallise below 600 K.", "numerical_tests": "In tests on about ten chalcogenide cells, another k-point moved the value at 300 K by up to 4%, and the recommended 500 eV by about 1% at most. Leaving out the Born charges' forces lowered it by 2 to 6%. VASP's force constants, with our own sum, gave 7% more in one cell. Twice the atoms moved GeSe₂'s by −1 ± 3%.", "at_300_k_w_per_m_k": 0.191, "its_standard_error_over_the_cells": 0.003, "by_cell_at_300_k_w_per_m_k": {"1": 0.193, "2": 0.192, "3": 0.202, "4": 0.18, "5": 0.194, "6": 0.182}, "thermal_diffusivity_at_300_k_mm2_per_s": 0.134, "by_temperature_w_per_m_k": {"100 K": 0.165, "150 K": 0.179, "200 K": 0.186, "250 K": 0.189, "300 K": 0.191, "400 K": 0.193, "500 K": 0.194, "600 K": 0.194}}, "minimum_thermal_conductivity": {"method": "Cahill and Pohl's formula, for comparison, with the speeds of sound from Voigt's averages of VASP's r²SCAN+rVV10 elastic constants. For those a learned potential proposed how the ions follow a strain.", "known_error": "It reads high. For about 35 chalcogenides, the value at 300 K was a median 1.3 times the measured one, and 1.1 to 2.1 for eight in ten. Such cells' Young's moduli average about 14% under the measured ones, so the speeds are probably a little low.", "longitudinal_and_transverse_speeds_km_per_s": [2.73, 1.5], "at_300_k_w_per_m_k": 0.34, "at_high_temperature_w_per_m_k": 0.35}, "thermodynamics": {"method": "Our harmonic sums over the same r²SCAN+rVV10 modes of our DFT code, at constant volume.", "known_error": "They weren't checked against measurements. They leave out anharmonicity, expansion, the glass transition and the configurational entropy.", "heat_capacity_j_per_g_k": {"100 K": 0.223, "150 K": 0.269, "200 K": 0.292, "250 K": 0.304, "300 K": 0.311, "400 K": 0.318, "500 K": 0.322, "600 K": 0.324}, "vibrational_entropy_at_300_k_j_per_k_and_mole_of_atoms": 39.1, "zero_point_energy_mev_per_atom": 27.8}, "vibrations": {"method": "Our sums over the same harmonic r²SCAN+rVV10 modes and Allen–Feldman diffusivities of our DFT code, with the cells pooled. A participation ratio is 1 where all atoms share a mode's energy equally.", "known_error": "They weren't checked against measurements. In four cells of various glasses, VASP's wavenumbers agreed within about 5 cm⁻¹ (root mean square). So small a cell describes the lowest band poorly, and overstates a localised mode's participation ratio.", "columns": ["per cent of the modes", "their mean diffusivity in mm²/s", "per cent of the conductivity at 300 K", "their mean participation ratio at Γ", "per cent of the infrared intensity at Γ, by the Born charges of every cell"], "by_wavenumber_per_cm": {"0 to 20": [1.2, 0.738, 6.8, 0.31, 0.1], "20 to 40": [6.2, 0.357, 17.5, 0.44, 0.7], "40 to 60": [9.0, 0.251, 17.8, 0.47, 1.4], "60 to 80": [11.5, 0.199, 17.8, 0.49, 2.7], "80 to 100": [10.6, 0.166, 13.6, 0.47, 3.6], "100 to 120": [7.7, 0.134, 7.9, 0.45, 3.0], "120 to 140": [5.3, 0.076, 3.1, 0.33, 3.0], "140 to 160": [3.9, 0.042, 1.2, 0.17, 5.8], "160 to 180": [5.6, 0.04, 1.7, 0.2, 7.4], "180 to 200": [7.5, 0.053, 2.9, 0.26, 12.2], "200 to 220": [6.5, 0.047, 2.2, 0.22, 11.5], "220 to 240": [5.5, 0.047, 1.8, 0.19, 12.4], "240 to 260": [5.7, 0.052, 2.1, 0.2, 14.5], "260 to 280": [5.3, 0.053, 1.9, 0.18, 10.1], "280 to 300": [4.8, 0.036, 1.2, 0.13, 6.5], "300 to 320": [3.4, 0.023, 0.5, 0.08, 4.5], "320 to 340": [0.4, 0.008, 0.0, 0.04, 0.6], "340 to 360": [0.1, 0.001, 0.0, 0.02, 0.1]}}, "dielectric_response": {"method": "Perturbation theory in r²SCAN+rVV10 by our DFT code, on one shifted k-point, with the ions' part from the harmonic modes at Γ. One soft mode can dominate that part in a cell, so these are medians over every cell.", "known_error": "These weren't checked against measurements, and defect levels in a quenched cell's gap can inflate them. In 99 chalcogenide cells the electronic constant was a median 6% above that of a method in VASP, and the static one 9%. In cells 5 and 6, the program warned that the k-points may be too few for this response.", "electronic_dielectric_constant": 7.56, "static_dielectric_constant": 13.2, "mean_born_charges_e": {"Ga": 2.49, "Ge": 2.37, "Se": -1.59}}, "run_times": ["melt and quench on a learned NEP in LAMMPS, and an anneal on PET-MAD-S 1.6, 6 runs (96 to 104 atoms): 840 to 1,298 s each on 4 vCPUs (AMD EPYC, Intel Xeon).", "r²SCAN+rVV10 relaxation, perturbation theory with a field and Allen–Feldman sums in our DFT code, 6 runs (96 to 104 atoms): 2,563 to 3,496 s each on 16 vCPUs (AMD EPYC)."]}